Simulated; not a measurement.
{"formula": "Mn3WO6", "space_group": "R3", "property": "magnetic ground state among collinear orders", "method": {"name": "r²SCAN+U (U = 1.7 eV on Mn and 3 eV on W)", "program": "dft", "known_error": "On oxides and halides with a U in our tests, it told rightly whether a magnet has a net moment or is an antiferromagnet in 158 of 184, missed measured ordered moments by 0.3 μB on average, and gave an order to 10 of 11 that really have none. Its competing phases and elements may have used one too. Put on one zero, their energies agreed within 0.13 meV per atom in nine of ten, but about one magnetic run in fifty ended in another state."}, "notes": ["The moments are spins alone, and a site's is that within a sphere whose radius is about 0.4 of its atom's shortest bond.", "A label such as Mn1 counts that element's sites, in the structure's order.", "The values with spin–orbit coupling rest on a further run, with no atom moved and the spins started along c. All the others leave it out.", "In our tests on oxides of divalent Mn or Ni, the gap in r²SCAN with a U was mostly too narrow, by up to 1.8 eV."], "caution": "Some of these results are doubtful; see the notes after them.", "structure": {"cell": {"a": 5.325, "c": 14.071}, "sites": [["Mn", "3a", 0, 0, 0], ["Mn", "3a", 0, 0, 0.2254], ["Mn", "3a", 0, 0, 0.505], ["W", "3a", 0, 0, 0.7167], ["O", "9b", 0.011, 0.3783, 0.4489], ["O", "9b", 0.0575, 0.6812, 0.2903]], "relaxed_in": "r²SCAN+U (U = 1.7 eV on Mn and 3 eV on W)", "starting_structure": "a calculated one from the Open Quantum Materials Database"}, "values": {"magnetic_order": "ferrimagnetic", "kind_of_order_is_decided_in_this_method": true, "net_moment_μB_per_formula_unit": 5.0, "magnetisation_T": 0.51, "site_moments_μB": {"Mn1": -4.11, "Mn2": 4.12, "Mn3": 4.19, "W": 0.1}, "with_spin_orbit": {"sizes_of_spin_moments_μB": {"Mn": 4.14}, "net_spin_moment_μB_per_formula_unit": 5.0}, "without_it_on_the_same_k_points": {"sizes_of_spin_moments_μB": {"Mn": 4.14}, "net_spin_moment_μB_per_formula_unit": 5.0}, "list_of_orders": [{"order": "the ground state's order (spins opposed in all of the Mn1–Mn2 pairs at 3.16 Å, none of the Mn2–Mn3 pairs at 3.17 Å and all of the Mn1–Mn2 pairs at 3.44 Å)", "energy_meV_per_magnetic_atom": -32}, {"order": "spins opposed in none of the Mn1–Mn2 pairs at 3.16 Å, none of the Mn2–Mn3 pairs at 3.17 Å and all of the Mn1–Mn2 pairs at 3.44 Å", "energy_meV_per_magnetic_atom": -31}, {"order": "spins opposed in none of the Mn1–Mn2 pairs at 3.16 Å, all of the Mn2–Mn3 pairs at 3.17 Å and all of the Mn1–Mn2 pairs at 3.44 Å", "energy_meV_per_magnetic_atom": -31}, {"order": "parallel spins", "energy_meV_per_magnetic_atom": 0}]}, "ground_state": {"method": "r²SCAN+U", "program": "dft", "energy_above_hull_meV_per_atom": 9}, "notes_on_the_results": {"notes": ["By their coarse meshes of k-points, the list's energies can be several meV off.", "Spins are opposed in all of the Mn1–Mn2 pairs at 3.17 Å and in all at 3.43 Å.", "This is the lowest state found from 16 collinear starts. The list's distances and energies, per Mn, are from rougher runs with fewer k-points, on the structure relaxed from parallel spins. With the two compared states relaxed and with the full k-points, this state lies 33 meV per Mn below parallel spins. The list leaves out further states, from −27 up."]}}